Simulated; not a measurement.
{"formula": "LiCoPdF6", "space_group": "P4_2nm", "property": "refractive index and optical absorption", "method": {"name": "r²SCAN+U by independent particles, moved to HSE06's gap, without excitons, local fields, phonons or spin–orbit coupling", "program": "dft", "known_error": "We have no test on magnets, and in our tests on 54 other crystals with direct gaps over 1.2 eV, it missed the refractive index measured below the gap by 3% on average."}, "notes": ["HSE06 can hold up moments and open a false gap in a compound that is really a metal, as many with one d electron or a mixed valence are.", "The onsets share the error of HSE06's gap. In our tests on 44 magnetic insulators of 3d metals, HSE06 missed the measured gap, mostly an edge of absorption, by 0.7 eV on average, and was usually too wide.", "The remaining notes are on the crystal's structure and ground state.", "r²SCAN+U can choose the wrong magnetic order, or give one to a crystal that really has none."], "caution": "Some of these results are doubtful; see the notes after them.", "values": {"refractive_index_at_long_wavelengths": 1.86, "electronic_permittivity": 3.45, "refractive_index_at_589_nm": 1.96, "refractive_index_at_589_nm_by_polarisation": {"across c": 1.77, "along c": 2.3}, "birefringence_at_long_wavelengths": 0.061, "birefringence_at_589_nm": 0.535, "abbe_number": null, "onset_of_direct_absorption_at_1_per_μm_eV": 1.65, "onset_above_band_gap_eV": 0.02, "onset_of_direct_absorption_at_10_per_μm_eV": 2.35, "direct_absorption_at_589_nm_per_μm": 1.7, "efficiency_of_an_ideal_solar_cell_0.5_μm_thick_by_direct_absorption_percent": 28.1}, "structure": {"cell": {"a": 4.608, "c": 9.648}, "sites": [["Li", "2a", 0, 0, 0], ["Co", "2a", 0, 0, 0.3412], ["Pd", "2a", 0, 0, 0.6724], ["F", "4c", 0.1987, 0.1987, 0.5027], ["F", "4c", 0.201, 0.201, 0.1728], ["F", "4c", 0.1991, 0.1991, 0.8415]], "relaxed_in": "r²SCAN+U (U = 2.3 eV on Co)", "starting_structure": "a calculated one from the Alexandria database"}, "ground_state": {"method": "r²SCAN+U", "program": "dft", "energy_above_hull_meV_per_atom": 18, "magnetic_order": "antiferromagnetic"}, "notes_on_the_results": {"notes": ["Every transition is moved up by 1.11 eV, which makes the least direct gap 1.65 eV, as in HSE06. That is also its band gap, to within 0.02 eV.", "The transition across r²SCAN+U's least direct gap is weak: its Kane energy 2|p|²/m is 0.03 eV, as a mean over polarisations (0.05 across c and 0.00 along c). That is summed over the 2 transitions within about 0.03 eV of the lowest. No transition at that point up to 3.0 eV higher has a mean Kane energy of 1 eV.", "Some polarisation reaches 1 per μm at 1.65 eV, and at 1.87 eV all of them do, a spread of 0.22 eV. By axis, it is first reached at 1.65 eV across c and 1.87 eV along c.", "Up to 9 eV, the mean ε₂, smoothed by 0.1 eV, has 6 peaks, of which the lowest in energy and the most prominent are 0.65 at 1.8 eV, 1.7 at 3.0 eV, 1.8 at 3.7 eV and 3.1 at 5.9 eV.", "Light of 589 nm lies above the direct gap, so the index there is the real part of a complex one, which we haven't tested and which can change fast with the wavelength. The mean index doesn't rise from 656 nm to 486, where it is 1.97 and 1.82, so it has no Abbe number.", "Sunlight (AM1.5G) offers 24.5 mA/cm² above the band gap of 1.63 eV, of which a film 500 nm thick on a mirror, with no reflection at its front, absorbs 22.9. With only the radiative loss of a perfect absorber with that gap, a film's efficiency would be 28.1%. That is as uncertain as the absorption near the edge.", "The shift exceeds the gap that it corrects, so the strength of the absorption near the edge is uncertain. Where that absorption is strong, the index is uncertain too, even at long wavelengths. In a magnet one shift for all transitions is crude, and those within an ion's own shell, which colour many such crystals, are missing.", "The remaining notes are on the crystal's structure and ground state.", "The crystal has moments on Pd, which has no U, and in our tests on such compounds the gap in r²SCAN+U was typically a third of HSE06's."]}, "run_times": {"this_property": ["HSE06 single point with band energies (36 atoms, 32 k-points, bands at 2 k-points, spin-polarised): 1.8 min on 32 vCPUs (Intel Xeon).", "r²SCAN+U single point with independent-particle optics (36 atoms, 100 k-points, 50-point k-mesh for the optics, 295 bands, k·p interpolation between the k-points, spin-polarised): 3.1 min on 16 vCPUs (Intel Xeon).", "r²SCAN+U single point with independent-particle optics (36 atoms, 100 k-points, 1 k-point for the optics, 85 empty bands, spin-polarised): 62 s on 16 vCPUs (Intel Xeon).", "Together these used 2.1 vCPU-hours."]}}